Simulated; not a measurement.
{"formula": "Cs2Pd3Po4", "space_group": "Fmmm", "property": "refractive index and optical absorption", "method": {"name": "r²SCAN with spin–orbit coupling, by independent particles, with the shift that would give HSE06's gap without the coupling, and without excitons, local fields or phonons", "program": "dft", "known_error": "In our tests it missed 15 measured gaps of compounds of Tl, Pb or Bi by 0.4 eV on average, mostly too low, and eight refractive indices were 4% too high."}, "notes": ["Each transition is smeared by 0.1 eV, which limits how well an onset is placed.", "The onsets share the error of HSE06's gap. In our tests on nine compounds of Pd, Pt or Ir without moments, none an oxide, fluoride or chloride, HSE06 missed the measured gap by 0.3 eV on average, either way.", "The remaining notes are on the crystal's structure and ground state.", "Nearly all the compounds of Po from which the hull is built are copies of like elements' compounds, so a missing competing phase is likelier than usual.", "The ground state's two gaps alone don't show whether spin–orbit coupling has inverted the bands.", "Without spin–orbit coupling, the gap in r²SCAN+rVV10 of a compound of Pb, Bi or Po can be far wider than the real one, as it is in PbTe and Bi₂Te₃."], "caution": "Some of these results are doubtful; see the notes after them.", "values": {"refractive_index_at_long_wavelengths": 3.71, "electronic_permittivity": 13.8, "refractive_index_at_589_nm": 2.62, "refractive_index_at_589_nm_by_polarisation": {"along a": 2.94, "along b": 2.3, "along c": 2.62}, "birefringence_at_long_wavelengths": 0.226, "birefringence_at_589_nm": 0.644, "abbe_number": null, "onset_of_direct_absorption_at_1_per_μm_eV": 0.72, "onset_above_band_gap_eV": 0.17, "onset_of_direct_absorption_at_10_per_μm_eV": 1.04, "direct_absorption_at_589_nm_per_μm": 34, "efficiency_of_an_ideal_solar_cell_0.5_μm_thick_by_direct_absorption_percent": 15.1}, "structure": {"cell": {"a": 6.996, "b": 12.181, "c": 14.497}, "sites": [["Cs", "8i", 0, 0, 0.3634], ["Pd", "4a", 0, 0, 0], ["Pd", "8e", 0.25, 0.25, 0], ["Po", "16m", 0, 0.1669, 0.1248]], "relaxed_in": "r²SCAN+rVV10", "starting_structure": "a guess, made by putting other elements into another crystal's structure, with its cell estimated from like compounds, by learned potentials and a fit to DFT's volumes"}, "ground_state": {"method": "r²SCAN+rVV10", "program": "dft", "energy_above_hull_meV_per_atom": 0, "magnetic_order": "none"}, "notes_on_the_results": {"notes": ["Every transition is moved up by 0.33 eV, which without the coupling would make the least direct gap 0.67 eV, as in HSE06. The coupling narrows r²SCAN's least direct gap by 0.02 eV, to 0.32 eV, which the shift makes 0.65 eV. It narrows r²SCAN's band gap by 0.09 eV, and the same change turns the 0.63 eV in HSE06 into 0.54 eV.", "Some polarisation reaches 1 per μm at 0.67 eV, and at 0.76 eV all of them do, a spread of 0.09 eV. By axis, it is first reached at 0.72 eV along a, 0.67 eV along b and 0.76 eV along c.", "Up to 8 eV, the mean ε₂, smoothed by 0.1 eV, has peaks of 15 at 1.2 eV, 12 at 1.8 eV, 7.3 at 4.7 eV and 4.6 at 6.3 eV.", "Light of 589 nm lies above the direct gap, so the index there is the real part of a complex one, which we haven't tested and which can change fast with the wavelength. The mean index doesn't rise from 656 nm to 486, where it is 3.14 and 2.84, so it has no Abbe number.", "Sunlight (AM1.5G) offers 65.2 mA/cm² above the band gap of 0.54 eV, of which a film 500 nm thick on a mirror, with no reflection at its front, absorbs 59.0 by direct transitions. With only the radiative loss of a perfect absorber with that gap, a film's efficiency would be 15.1%. That is as uncertain as the absorption near the edge.", "Without the coupling, by the same functional and shift, absorption would reach 1 per μm at 0.84 eV, which is 0.21 eV above its band gap of 0.63 eV; the spread between polarisations would be 0.76 eV; at 589 nm the absorption would be 45 per μm and the index 3.13; a film's efficiency would be 17.9%.", "The shift exceeds the unshifted direct gap with the coupling, so the strength of the absorption near the edge is uncertain.", "HSE06's own gap with the coupling is 0.43 eV, where this spectrum takes 0.54."]}, "run_times": {"this_property": ["r²SCAN single point, 2 runs (9 atoms): 21 s (32 k-points) and 49 s (160 k-points) on 4 vCPUs (Intel Xeon).", "r²SCAN single point with band energies (9 atoms, 96 k-points, bands at 97 k-points): 27 s on 16 vCPUs (Intel Xeon).", "r²SCAN single point with band energies, 2 runs (9 atoms, 96 k-points): 32 s (bands at 19 k-points) and 45 s (bands at 36 k-points) on 4 vCPUs (Intel Xeon).", "HSE06 single point with band energies, 3 runs (9 atoms, 4×4×4 k-mesh): from 32 s (bands at 6 k-points) to 87 s (bands at 10 k-points) on 16 vCPUs (Intel Xeon), summing to 3.2 min.", "r²SCAN+SOC single point with band energies (9 atoms, 4×4×4 k-mesh, with a search for the band edges over many further k-points): 7.0 min on 16 vCPUs (Intel Xeon).", "r²SCAN+SOC ground state and band symmetries (9 atoms, 4×4×4 k-mesh): 45 s on 16 vCPUs (AMD EPYC).", "r²SCAN+SOC single point with independent-particle optics (9 atoms, 7×7×7 k-mesh, 14×14×14 k-mesh for the optics, 138 empty bands): 57 min on 32 vCPUs (Intel Xeon).", "r²SCAN single point with independent-particle optics (9 atoms, 7×7×7 k-mesh, 14×14×14 k-mesh for the optics, 69 empty bands): 4.9 min on 16 vCPUs (Intel Xeon).", "r²SCAN single point with independent-particle optics (9 atoms, 5×5×5 k-mesh, 69 empty bands, k·p interpolation between the k-points): 17 min on 4 vCPUs (Intel Xeon).", "Together these used 36 vCPU-hours."]}}